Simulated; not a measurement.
{"formula": "SbP2O6F", "space_group": "C2/c", "property": "infrared spectrum", "method": {"name": "r²SCAN, from the harmonic vibrations at Γ and the Born charges", "program": "dft", "known_error": "In our tests of r²SCAN on 200 measured infrared and Raman lines of 41 crystals, half of the frequencies were within 1.6% and nine in ten within 7%, soft ones worst, but no intensity was compared with a measurement."}, "notes": ["By symmetry, the optical modes are 14Ag + 16Bg, seen in Raman spectra alone; and 13Au + 14Bu, seen in infrared spectra alone.", "Only a few kinds of bond are examined in naming a mode's motion, so it may also stretch others.", "The lines are at their harmonic, transverse frequencies, and a negative one is imaginary. Stability away from Γ wasn't calculated. Intensities are areas, averaged over directions and for a mole of the formula as it's written. A relative one has the largest as 100, and is null where symmetry forbids the line. Brackets give the direction of the field that is absorbed. Only the main shares of the kinetic energy are given.", "The values leave out spin–orbit coupling.", "The remaining notes are on the crystal's structure and ground state.", "The gap in r²SCAN is typically 20 to 30% too narrow, by our tests."], "caution": "Some of these results are doubtful; see the notes after them.", "structure": {"cell": {"a": 13.266, "b": 11.79, "c": 4.379, "beta": 116.12}, "sites": [["Sb", "4e", 0, 0.2394, 0.25], ["P", "8f", 0.2348, 0.0802, 0.5316], ["O", "8f", 0.1121, 0.1094, 0.4162], ["O", "8f", 0.1782, 0.3378, 0.265], ["O", "8f", 0.2485, 0.4583, 0.7903], ["F", "4e", 0, 0.7906, 0.25]], "relaxed_in": "r²SCAN", "starting_structure": "a calculated one from the Alexandria database"}, "values": {"infrared_active_lines": 27, "strongest_line_cm-1": null, "as_calculated_for_the_unstable_structure": {"strongest_line_cm-1": 1047, "its_intensity_km_per_mol": 1902, "total_intensity_km_per_mol": 9028, "highest_polar_longitudinal_frequency_cm-1": 1341, "lines": [{"frequency_cm-1": -212, "symmetry": "Bg", "relative_intensity": null, "raman_active": true, "kinetic_energy": "F 72%, Sb 24%"}, {"frequency_cm-1": -211, "symmetry": "Bu (⊥ b)", "relative_intensity": 52, "raman_active": false, "kinetic_energy": "F 72%, Sb 25%"}, {"frequency_cm-1": 42, "symmetry": "Ag", "relative_intensity": null, "raman_active": true, "kinetic_energy": "Sb 52%, O 28%"}, {"frequency_cm-1": 43, "symmetry": "Bg", "relative_intensity": null, "raman_active": true, "kinetic_energy": "Sb 68%, O 20%"}, {"frequency_cm-1": 74, "symmetry": "Bg", "relative_intensity": null, "raman_active": true, "kinetic_energy": "Sb 41%, O 28%, P 21%"}, {"frequency_cm-1": 78, "symmetry": "Ag", "relative_intensity": null, "raman_active": true, "kinetic_energy": "O 54%, P 40%"}, {"frequency_cm-1": 103, "symmetry": "Bu (⊥ b)", "relative_intensity": 0, "raman_active": false, "kinetic_energy": "O 31%, Sb 30%, F 20%"}, {"frequency_cm-1": 123, "symmetry": "Bu (⊥ b)", "relative_intensity": 4, "raman_active": false, "kinetic_energy": "O 69%, Sb 18%"}, {"frequency_cm-1": 123, "symmetry": "Bg", "relative_intensity": null, "raman_active": true, "kinetic_energy": "O 70%"}, {"frequency_cm-1": 131, "symmetry": "Au (∥ b)", "relative_intensity": 2, "raman_active": false, "kinetic_energy": "O 71%"}, {"frequency_cm-1": 144, "symmetry": "Bg", "relative_intensity": null, "raman_active": true, "kinetic_energy": "O 51%, F 22%, Sb 16%"}, {"frequency_cm-1": 154, "symmetry": "Bu (⊥ b)", "relative_intensity": 5, "raman_active": false, "kinetic_energy": "O 64%"}, {"frequency_cm-1": 160, "symmetry": "Au (∥ b)", "relative_intensity": 1, "raman_active": false, "kinetic_energy": "O 85%"}, {"frequency_cm-1": 174, "symmetry": "Ag", "relative_intensity": null, "raman_active": true, "kinetic_energy": "O 68%, P 21%"}, {"frequency_cm-1": 181, "symmetry": "Ag", "relative_intensity": null, "raman_active": true, "kinetic_energy": "O 54%, F 36%"}, {"frequency_cm-1": 185, "symmetry": "Au (∥ b)", "relative_intensity": 0, "raman_active": false, "kinetic_energy": "F 55%, O 36%"}, {"frequency_cm-1": 195, "symmetry": "Bg", "relative_intensity": null, "raman_active": true, "kinetic_energy": "F 68%, Sb 22%"}, {"frequency_cm-1": 195, "symmetry": "Bu (⊥ b)", "relative_intensity": 8, "raman_active": false, "kinetic_energy": "F 73%, Sb 19%"}, {"frequency_cm-1": 203, "symmetry": "Bg", "relative_intensity": null, "raman_active": true, "kinetic_energy": "O 68%, Sb 19%"}, {"frequency_cm-1": 218, "symmetry": "Ag", "relative_intensity": null, "raman_active": true, "kinetic_energy": "F 47%, O 34%"}, {"frequency_cm-1": 236, "symmetry": "Au (∥ b)", "relative_intensity": 5, "raman_active": false, "kinetic_energy": "Sb 35%, F 31%, O 25%"}, {"frequency_cm-1": 255, "symmetry": "Bu (⊥ b)", "relative_intensity": 1, "raman_active": false, "kinetic_energy": "O 89%"}, {"frequency_cm-1": 264, "symmetry": "Ag", "relative_intensity": null, "raman_active": true, "kinetic_energy": "O 97%"}, {"frequency_cm-1": 280, "symmetry": "Au (∥ b)", "relative_intensity": 1, "raman_active": false, "kinetic_energy": "O 87%"}, {"frequency_cm-1": 281, "symmetry": "Bg", "relative_intensity": null, "raman_active": true, "kinetic_energy": "O 88%"}, {"frequency_cm-1": 317, "symmetry": "Bu (⊥ b)", "relative_intensity": 7, "raman_active": false, "kinetic_energy": "O 86%"}, {"frequency_cm-1": 345, "symmetry": "Ag", "relative_intensity": null, "raman_active": true, "kinetic_energy": "O 77%"}, {"frequency_cm-1": 380, "symmetry": "Bu (⊥ b)", "relative_intensity": 9, "raman_active": false, "kinetic_energy": "O 86%"}, {"frequency_cm-1": 385, "symmetry": "Au (∥ b)", "relative_intensity": 3, "raman_active": false, "kinetic_energy": "O 98%"}, {"frequency_cm-1": 387, "symmetry": "Ag", "relative_intensity": null, "raman_active": true, "kinetic_energy": "O 79%, P 20%"}, {"frequency_cm-1": 392, "symmetry": "Bg", "relative_intensity": null, "raman_active": true, "kinetic_energy": "O 99%"}, {"frequency_cm-1": 445, "symmetry": "Au (∥ b)", "relative_intensity": 5, "raman_active": false, "kinetic_energy": "O 81%, P 19%"}, {"frequency_cm-1": 456, "symmetry": "Bg", "relative_intensity": null, "raman_active": true, "kinetic_energy": "O 90%"}, {"frequency_cm-1": 483, "symmetry": "Bg", "relative_intensity": null, "raman_active": true, "kinetic_energy": "O 59%, P 38%"}, {"frequency_cm-1": 497, "symmetry": "Bu (⊥ b)", "relative_intensity": 23, "raman_active": false, "kinetic_energy": "O 56%, P 44%"}, {"frequency_cm-1": 497, "symmetry": "Au (∥ b)", "relative_intensity": 7, "raman_active": false, "kinetic_energy": "O 62%, P 33%"}, {"frequency_cm-1": 505, "symmetry": "Ag", "relative_intensity": null, "raman_active": true, "kinetic_energy": "O 62%, P 38%"}, {"frequency_cm-1": 560, "symmetry": "Bu (⊥ b)", "relative_intensity": 0, "raman_active": false, "kinetic_energy": "O 72%, P 26%"}, {"frequency_cm-1": 574, "symmetry": "Ag", "relative_intensity": null, "raman_active": true, "kinetic_energy": "O 73%, P 25%"}, {"frequency_cm-1": 597, "symmetry": "Au (∥ b)", "relative_intensity": 2, "raman_active": false, "kinetic_energy": "O 55%, P 44%"}, {"frequency_cm-1": 599, "symmetry": "Bg", "relative_intensity": null, "raman_active": true, "kinetic_energy": "O 51%, P 48%"}, {"frequency_cm-1": 686, "symmetry": "Bu (⊥ b)", "relative_intensity": 5, "raman_active": false, "kinetic_energy": "O 60%, P 39%"}, {"frequency_cm-1": 693, "symmetry": "Ag", "relative_intensity": null, "raman_active": true, "kinetic_energy": "O 58%, P 40%"}, {"frequency_cm-1": 787, "symmetry": "Au (∥ b)", "relative_intensity": 14, "raman_active": false, "kinetic_energy": "P 61%, O 39%", "motion": "stretches P–O"}, {"frequency_cm-1": 795, "symmetry": "Bg", "relative_intensity": null, "raman_active": true, "kinetic_energy": "P 59%, O 41%", "motion": "stretches P–O"}, {"frequency_cm-1": 918, "symmetry": "Bu (⊥ b)", "relative_intensity": 61, "raman_active": false, "kinetic_energy": "O 87%", "motion": "stretches P–O"}, {"frequency_cm-1": 918, "symmetry": "Ag", "relative_intensity": null, "raman_active": true, "kinetic_energy": "O 87%", "motion": "stretches P–O"}, {"frequency_cm-1": 1009, "symmetry": "Bg", "relative_intensity": null, "raman_active": true, "kinetic_energy": "O 73%, P 27%", "motion": "stretches P–O"}, {"frequency_cm-1": 1047, "symmetry": "Au (∥ b)", "relative_intensity": 100, "raman_active": false, "kinetic_energy": "O 71%, P 29%", "motion": "stretches P–O"}, {"frequency_cm-1": 1067, "symmetry": "Au (∥ b)", "relative_intensity": 0, "raman_active": false, "kinetic_energy": "O 100%", "motion": "stretches P–O"}, {"frequency_cm-1": 1073, "symmetry": "Bg", "relative_intensity": null, "raman_active": true, "kinetic_energy": "O 95%", "motion": "stretches P–O"}, {"frequency_cm-1": 1111, "symmetry": "Bu (⊥ b)", "relative_intensity": 84, "raman_active": false, "kinetic_energy": "O 67%, P 33%", "motion": "stretches P–O"}, {"frequency_cm-1": 1136, "symmetry": "Ag", "relative_intensity": null, "raman_active": true, "kinetic_energy": "O 70%, P 30%", "motion": "stretches P–O"}, {"frequency_cm-1": 1261, "symmetry": "Bu (⊥ b)", "relative_intensity": 63, "raman_active": false, "kinetic_energy": "O 59%, P 41%", "motion": "stretches P–O"}, {"frequency_cm-1": 1262, "symmetry": "Bg", "relative_intensity": null, "raman_active": true, "kinetic_energy": "O 56%, P 44%", "motion": "stretches P–O"}, {"frequency_cm-1": 1269, "symmetry": "Ag", "relative_intensity": null, "raman_active": true, "kinetic_energy": "O 58%, P 42%", "motion": "stretches P–O"}, {"frequency_cm-1": 1306, "symmetry": "Au (∥ b)", "relative_intensity": 9, "raman_active": false, "kinetic_energy": "O 58%, P 42%", "motion": "stretches P–O"}]}}, "ground_state": {"method": "r²SCAN", "program": "dft", "energy_above_hull_meV_per_atom": 41, "magnetic_order": "none"}, "notes_on_the_results": {"notes": ["The second strongest line, at 1111 cm⁻¹, is 84% as strong as the strongest, so a small error could make them change places. No line or strength counts as a value, since the structure is unstable.", "The Born charges, as means over directions and each element's atoms, are 4.46 for Sb, 3.90 for P, −1.77 for O and −1.63 for F. A line's dipole needn't follow from the mean Born charges, since their principal values run from 3.41 to 5.65 for Sb, from −3.73 to −0.85 for O and from −3.85 to −0.52 for F.", "An imaginary frequency means that in r²SCAN the crystal would distort along that vibration. Moving the atoms along the vibration at 212i cm⁻¹ would lower the space group to P-1.", "The remaining notes are on the crystal's structure and ground state.", "The crystal's relaxation moved far from the starting structure."]}, "run_times": {"this_property": ["r²SCAN DFPT Γ-point phonons, permittivity and Born charges with their ground state (20 atoms, 30 k-points, further k-points of its own for the field's response): 47 s on 16 vCPUs (Intel Xeon)."]}}